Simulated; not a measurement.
{"formula": "BaPdZnAs2", "space_group": "I-4m2", "property": "band gap", "method": {"name": "HSE06, without phonons or spin–orbit coupling", "program": "dft", "known_error": "In our tests HSE06 closed several narrow gaps, of up to 0.3 eV, and an optical one of 0.75 eV. A zero can also be false where the real crystal has a lower symmetry."}, "values": {"band_gap_eV": 0.0}, "structure": {"cell": {"a": 4.254, "c": 12.307}, "sites": [["Ba", "2a", 0, 0, 0], ["Pd", "2c", 0, 0.5, 0.25], ["Zn", "2d", 0, 0.5, 0.75], ["As", "4e", 0, 0, 0.3638]], "relaxed_in": "r²SCAN", "starting_structure": "a calculated one from the Alexandria database"}, "ground_state": {"method": "r²SCAN", "program": "dft", "energy_above_hull_meV_per_atom": 88, "band_gap_eV": 0.0, "magnetic_order": "none"}, "run_times": {"this_property": ["HSE06 single point with band energies (5 atoms, 147 k-points, bands at 9 k-points): 20 s on 16 vCPUs (Intel Xeon)."]}}